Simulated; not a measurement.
{"formula": "MoNi4Pt3", "space_group": "I4/mmm", "property": "plasma frequency and Fermi velocity", "method": {"name": "r²SCAN", "program": "The DFT code and BoltzTraP2 26.3.1", "known_error": "In our tests on 28 metals, its plasma frequencies missed the measured ones by 13% in the median and were mostly too high, most of all in the magnets Fe and FeSn, at 1.7 and 2.6 times the measured."}, "notes": ["BoltzTraP2 interpolated the bands from 2236 irreducible k-points. The sums over the Fermi surface are at 300 K, without spin–orbit coupling. The plasma frequency is Drude's, unscreened. All electrons are taken to have one mean free path λ, which isn't calculated. Correlations that make electrons heavier are left out.", "These are the figures of the magnetic order that is given, and can change much with that order."], "caution": "The crystal's structure or ground state is in some doubt; see the notes after the results.", "structure": {"cell": {"a": 3.815, "c": 14.198}, "sites": [["Mo", "2a", 0, 0, 0], ["Ni", "8g", 0, 0.5, 0.1217], ["Pt", "2b", 0, 0, 0.5], ["Pt", "4e", 0, 0, 0.2524]], "relaxed_in": "r²SCAN", "starting_structure": "a calculated one from the Alexandria database"}, "values": {"plasma_frequency_eV": 4.09, "rms_fermi_velocity_1e5_m_per_s": 2.97, "resistivity_times_mean_free_path_1e-16_ohm_m2": 9.85, "lowest_plasma_frequency_eV": 3.53, "highest_plasma_frequency_eV": 4.35, "resistivity_times_mean_free_path_along_best_axis_1e-16_ohm_m2": 8.79, "resistivity_times_mean_free_path_along_worst_axis_1e-16_ohm_m2": 13.0}, "ground_state": {"method": "r²SCAN", "program": "dft", "energy_above_hull_meV_per_atom": 84, "magnetic_order": "antiferromagnetic", "kind_of_order_is_decided_in_this_method": false}, "notes_on_the_results": {"notes": ["The plasma frequency is 4.35 eV in the ab plane and 3.53 along c, with a root mean square of 4.09. On their own k-mesh, these sums have 0.94 states per eV and atom at the Fermi level.", "The resistivity times λ is 8.79 × 10⁻¹⁶ Ω m² in the ab plane and 13.0 along c, with a harmonic mean of 9.85.", "The remaining notes are on the crystal's structure and ground state.", "The magnetic order is undecided, since the lowest states are too close to rank with confidence. DFT often gives a metal weak moments that the real one lacks, so this one's may not be real."]}, "run_times": {"this_property": ["r²SCAN single point with band energies, 11 runs (8 atoms, 972 k-points, spin-polarised): from 21 s (bands at 147 k-points) to 34 s (bands at 320 k-points) on 16 vCPUs, summing to 5.1 min.", "BoltzTraP2, band interpolation and Boltzmann transport, 4 runs (8 atoms, 18 bands): from 7 s (147 irreducible k-points) to 34 s (2,236 irreducible k-points) on 4 vCPUs (Intel Xeon), summing to 60 s.", "Together these used 86 vCPU-minutes."]}}